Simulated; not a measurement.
{"formula": "YBiOSe2", "space_group": "P4/nmm", "property": "Bader charges", "method": {"name": "r²SCAN+rVV10, with Bader's analysis of the density", "program": "our DFT code", "known_error": "In our tests on over 100 crystals, our DFT code's and VASP's mean charges of an element differed by 0.01 e in the median, and by about 0.3 e at most, in perchlorates, where our DFT code's match a calculation with all the electrons."}, "notes": ["Sites are numbered by element in the order of the structure's list, and are given only where an element's atoms differ by 0.05 e or more.", "A Bader charge is not an oxidation state: in a salt it's usually smaller, and in an alloy it also counts how the atoms share the space.", "Our own script averages the atoms' charges, and gives any maximum of the density on a bond between two like atoms of a non-metal or metalloid to those atoms.", "The values leave out spin–orbit coupling.", "The remaining notes are on the crystal's structure and ground state.", "The ground state's two gaps alone don't show whether spin–orbit coupling has inverted the bands.", "Without spin–orbit coupling, the gap in r²SCAN+rVV10 of a compound of Pb, Bi or Po can be far wider than the real one, as it is in PbTe and Bi₂Te₃.", "With spin–orbit coupling a gap in r²SCAN+rVV10 is usually too narrow, unless the bands are inverted, so it needn't be nearer the real one than the gap without."], "structure": {"origin_choice": 2, "cell": {"a": 3.99, "c": 14.658}, "sites": [["Y", "2c", 0.25, 0.25, 0.0733], ["Bi", "2c", 0.25, 0.25, 0.6404], ["O", "2a", 0.75, 0.25, 0], ["Se", "2c", 0.25, 0.25, 0.4014], ["Se", "2c", 0.25, 0.25, 0.8208]], "relaxed_in": "r²SCAN+rVV10", "starting_structure": "a calculated one from the Alexandria database"}, "values": {"mean_charges_e": {"Y": 2.17, "Bi": 1.11, "O": -1.42, "Se": -0.93}, "charges_of_unlike_sites_e": {"Se1": -0.81, "Se2": -1.06}, "mean_basin_volumes_Å3": {"Y": 14.1, "Bi": 23.8, "O": 12.9, "Se": 32.9}}, "ground_state": {"method": "r²SCAN+rVV10", "program": "our DFT code", "energy_above_hull_meV_per_atom": 56, "magnetic_order": "none"}, "run_times": {"this_property": ["Our DFT code, r²SCAN+rVV10 single point with Bader charges (10 atoms, 196 k-points): 19 s on 4 vCPUs (AMD EPYC)."]}}